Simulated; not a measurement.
{"formula": "InSbBr6", "space_group": "C2", "property": "relaxed structure and formation energy", "method": {"name": "r²SCAN+rVV10", "program": "dft", "known_error": "On layered crystals in our tests, it missed measured formation enthalpies by 0.08 eV per atom and volumes by 1.9% on average. Its competing phases and elements may have used any of our builds. Put on one zero, their energies agreed within 0.13 meV per atom in nine of ten, but about one magnetic run in fifty ended in another state."}, "notes": ["A learned potential took the relaxation's first steps, and DFT finished it. No distortion of lower symmetry was looked for, except any that an order of spins or orbitals brings, so the crystal may be unstable against one.", "The values with spin–orbit coupling rest on a further run, with no atom moved. All the others leave it out.", "The hull is built from a list of measured and predicted phases of these elements, in the same method. Most of those were relaxed by a learned potential and then loosely by DFT, which in a few left the potential's cell as it was.", "A label such as Br1 counts that element's sites, in the structure's order.", "Through its 6 Br, In shares edges with 3 Sb. Through its 6 Br, Sb shares edges with 3 In.", "The formation energy is relative to fcc In, rhombohedral Sb and solid Br₂.", "Our list of phases has no other structure of this formula, so none was compared.", "The gap of a halide in r²SCAN+rVV10 is typically 25 to 35% too narrow, by our tests.", "With spin–orbit coupling a gap in r²SCAN+rVV10 is usually too narrow, so it needn't be nearer the real one than the gap without."], "values": {"formation_energy_eV_per_atom": -0.82, "energy_above_hull_meV_per_atom": 15, "cohesive_energy_eV_per_atom": 2.61, "band_gap_eV": 2.4, "gap_is_direct": false, "least_direct_gap_eV": 2.8, "density_g_per_cm3": 4.6, "volume_Å3_per_atom": 32.34, "magnetic_order": "none", "formation_energy_with_spin_orbit_eV_per_atom": -0.812, "band_gap_with_spin_orbit_eV": 2.29, "least_direct_gap_with_spin_orbit_eV": 2.69, "dimensions_of_bonding": 2, "is_polar": true, "nearest_neighbours_Å": {"In–Br": 2.69, "Sb–Br": 2.81}, "neighbours": {"In": "6 Br (2 at 2.69 and 4 at 2.70 Å) [InBr₆ octahedron]", "Sb": "6 Br (2 at 2.81 and 4 at 2.82 Å) [SbBr₆ octahedron, angles 85 to 92°]", "Br1": "1 In at 2.70 Å and 1 Sb at 2.82 Å (In–Br–Sb 92°)", "Br2": "1 In at 2.69 Å and 1 Sb at 2.81 Å (In–Br–Sb 92°)", "Br3": "1 In at 2.70 Å and 1 Sb at 2.82 Å (In–Br–Sb 92°)"}, "shortest_distances_of_other_pairs_Å": {"In–Sb": 3.96}, "lowest_mixture_of_other_formulas": [{"formula": "InBr3", "space_group": "C2/m", "share_of_atoms": 0.5, "formation_energy_eV_per_atom": -1.007, "structure_is_from": "the Materials Project"}, {"formula": "SbBr3", "space_group": "Pnma", "share_of_atoms": 0.5, "formation_energy_eV_per_atom": -0.663, "structure_is_from": "the Materials Project"}], "energy_above_that_mixture_meV_per_atom": 15}, "structure": {"cell": {"a": 6.868, "b": 11.909, "c": 6.716, "beta": 109.62}, "sites": [["In", "2a", 0, 0, 0], ["Sb", "2a", 0, 0.3327, 0], ["Br", "4c", 0.2368, 0.1589, 0.2539], ["Br", "4c", 0.2383, 0.9985, 0.7534], ["Br", "4c", 0.2428, 0.8415, 0.2498]], "relaxed_in": "r²SCAN+rVV10", "before_relaxation": {"source": "a calculated one from the Open Quantum Materials Database", "space_group": "C2", "cell": {"a": 7.053, "b": 12.226, "c": 7.093, "beta": 109.93}, "sites": [["In", "2a", 0, 0, 0], ["Sb", "2a", 0, 0.3329, 0], ["Br", "4c", 0.2283, 0.1598, 0.24], ["Br", "4c", 0.2323, 0.9927, 0.7623], ["Br", "4c", 0.2495, 0.8469, 0.2394]]}}, "notes_on_the_results": {"notes": ["The strongest bonds, judged by their lengths, form layers, and the shortest contact between those is Br–Br at 3.85 Å.", "No moments survive from a start with parallel spins.", "The band gap is indirect, from a point near k = (0.25, 0.03, 0.24) to a point near k = (0.62, 0, −0.55). The least direct gap lies at a point near k = (0, 0.33, 0). Here k is in the reciprocal axes of the conventional cell."]}, "run_times": {"relaxation_and_ground_state": ["The learned potential PET-MAD, first guess at the structure, which DFT may not use (8 atoms): 9 s on 4 vCPUs (AMD EPYC).", "r²SCAN+rVV10 single point, 2 runs (8 atoms): 9 s (3×3×3 k-mesh) and 18 s (36 k-points, spin-polarised) on 4 vCPUs (Intel Xeon).", "r²SCAN+rVV10 relaxation, 2 runs (8 atoms): 23 s (36 k-points, 7 steps) and 64 s (180 k-points, 5 steps) on 4 vCPUs (Intel Xeon).", "r²SCAN+rVV10 single point with band energies, 3 runs (8 atoms, 36 k-points): from 10 s (bands at 17 k-points) to 40 s (bands at 70 k-points) on 4 vCPUs, summing to 67 s.", "r²SCAN+rVV10+SOC single point with band energies, 2 runs (8 atoms, 3×3×3 k-mesh): 23 s (with a search for the band edges over many further k-points) and 36 s (bands at 13 k-points) on 4 vCPUs.", "Together these used 17 vCPU-minutes."]}}